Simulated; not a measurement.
{"formula": "LiMg2RuH7", "space_group": "P6_3/mmc", "property": "point defect", "of": {"defect": "Mg on Ru's site"}, "method": {"name": "r²SCAN supercell at one k-point, searched from several starting structures in PBEsol, corrected for its size, and set against HSE06's band edges", "program": "VASP 6.6.1, with our DFT code for the band edges and the permittivity, and pydefect 0.10.1 for the correction"}, "notes": ["Charges from +2 to −2 were calculated, in a supercell of 88 atoms whose images lie 9.4 Å apart. There, at one mean-value k-point, away from Γ, VASP relaxed 16 defect structures with PBEsol, and then, with r²SCAN, the best at each charge that the defect held. A relaxation stops, often at its first step in the second functional, once it is predicted to gain under 4 meV more in the first or 8 meV in the second, and that gain is counted. One that runs out of steps may have up to 50 meV left. The size correction (after Kumagai and Oba) uses a static permittivity of 6 to 22 by axis.", "An electron that might trap itself beside it wasn't sought. This Mg has no valence electron left to give once the defect's charge is 0, so at +2 the further holes are on the host's atoms. Only the nearest neighbours are listed, so longer bonds may be left out. In such a compound of Ru, HSE06's gap may be too wide as well as too narrow, and the levels' depths err with it. The edges' error also passes into the formation energies of charged states, and of those with a shallow or localised carrier.", "The remaining notes are on the crystal's structure and ground state.", "The gap in r²SCAN is typically 20 to 30% too narrow, by our tests."], "caution": "Some of these results are doubtful; see the notes after them.", "values": {"host_band_gap_eV": 4.54, "stable_charges": [2, 0], "transition_levels": [{"charges": "+2/0", "above_valence_band_eV": 2.75, "below_conduction_band_eV": 1.8}], "formation_energy_with_fermi_level_at_valence_band_top_eV": {"+2": -2.58, "+1": 0.65, "0": 2.92}, "formation_energy_with_fermi_level_in_mid_gap_eV": 1.96, "growth_for_these_energies": {"chemical_potentials_from_elements_at_0_K_eV": {"Mg": 0.0, "Ru": -1.02}, "in_equilibrium_with": ["elemental Mg", "solid LiH from the Materials Project", "solid Mg₂RuH₄ from the Materials Project"]}, "opposite_growth": {"chemical_potentials_from_elements_at_0_K_eV": {"Mg": -0.12, "Ru": -0.77}, "in_equilibrium_with": ["solid LiH from the Materials Project", "solid Mg₂RuH₄ from the Materials Project", "solid Li₄RuH₆ from the Materials Project"], "adds_to_formation_energy_eV": 0.37}, "capture_of_a_carrier": {"charge_before": 1, "captures": "electron", "zero_phonon_line_eV": 2.28, "relaxation_energy_eV": 1.54, "mean_phonon_energy_meV": 103, "huang_rhys_factor": null, "classical_barrier_to_nonradiative_capture_eV": 0.09, "emission_peak_if_radiative_eV": null, "emission_width_at_300_K_eV": null}}, "structure": {"cell": {"a": 4.676, "c": 10.605}, "sites": [["Li", "2b", 0, 0, 0.25], ["Mg", "4f", "1/3", "2/3", 0.0755], ["Ru", "2a", 0, 0, 0], ["H", "2c", "1/3", "2/3", 0.25], ["H", "12k", 0.1658, 0.3316, 0.5951]], "relaxed_in": "r²SCAN", "starting_structure": "a measured one, of the deuterated compound, from the Crystallography Open Database"}, "ground_state": {"method": "r²SCAN", "program": "our DFT code", "energy_above_hull_meV_per_atom": 0, "magnetic_order": "none"}, "notes_on_the_results": {"notes": ["Aligned by the mean electrostatic potential, HSE06's valence-band top lies 0.70 eV below r²SCAN's, and its conduction-band bottom 0.34 eV above r²SCAN's, whose gap is 3.51 eV with the supercell's settings. Unless it is said below, a deep level stays put while those edges move, so its depth changes by that edge's shift.", "The level (+2/0) takes more than one electron at once (negative U), and there the charge +1 lies 0.49 eV higher.", "At a charge of 0, it has 6 H at 1.83 Å, where Ru had 6 H at 1.68 Å. At a charge of +2, it has 5 H at 1.77 to 1.87 Å, where Ru had 6 H at 1.68 Å (of which 1 H is now 2.88 Å away), and one H atom has moved 1.9 Å away from the defect's site.", "By these energies the crystal can't form from H₂ at 1000 K and 1 bar (−0.71 eV for H), so the growth that needs the least of that gas is taken, whether or not it is the best.", "At a charge of +1 the defect can capture an electron from the conduction-band bottom, which frees 2.28 eV. The atoms then move, by 6.6 amu^½ Å in mass-weighted distance, and give 1.54 eV to phonons, so the emission peaks at 0.74 eV. Of that relaxation, 0.40 eV is the correction for the cell's size, mostly for the ions' polarisation beyond it. The motion and its forces are only those within the cell. By the forces that set off that motion, the phonons' mean energy is 103 meV, and so the Huang–Rhys factor is 15. That makes the band 0.94 eV wide at half its height in the cold, and 0.96 eV at 300 K. The two states' parabolas cross 0.09 eV up, which is the classical barrier to capture without light. Any error in HSE06's gap passes into these energies. This capture is at the level (+1/0), 2.26 eV above the valence-band top and 2.28 eV below the conduction-band bottom. That isn't among the levels above, since the state at a charge of +1 misses being stable by 0.49 eV where it comes nearest. In that state, with one unpaired electron and 65% of the atoms' spin on one Ru, it has 6 H at 1.81 to 2.03 Å, where Ru had 6 H at 1.68 Å, and 3 H atoms have moved 1.1 to 1.5 Å off their sites. Stiff modes rule the phonons' mean energy, and far softer ones the atoms' motion, so that Huang–Rhys factor can't be trusted. By these energies so much of what the capture frees goes to phonons that it would hardly give light, so its peak and width are only for information. In our tests in GaN, this method's emission peaks were 0.15 to 0.9 eV too low.", "With the Fermi level less than 1.29 eV above the valence-band top its energy is below zero, so it would form until it had pushed the Fermi level back."], "on_the_method": {"known_error": "This sort of defect wasn't checked systematically, but donors' levels deeper than 0.1 eV were 0.4 eV from measured ones on average, and anion vacancies' 0.6 eV; formation energies were 0.5 eV off for Schottky and Frenkel pairs, nearly all in halides, and a like calculation of neutral oxygen vacancies was 0.8 eV off."}}, "run_times": {"this_property": ["Our DFT code, r²SCAN single point (22 atoms, 75 k-points): 7 s on 4 vCPUs (Intel Xeon).", "Our DFT code, HSE06 single point with band energies (22 atoms, 32 k-points, bands at 1 k-point): 15 s on 16 vCPUs (Intel Xeon).", "Our DFT code, r²SCAN single point with band energies (22 atoms, 108 k-points, bands at 4 k-points): 9 s on 4 vCPUs (Intel Xeon).", "Our DFT code, r²SCAN DFPT Γ-point phonons, permittivity and Born charges with their ground state (22 atoms, 75 k-points, further k-points of its own for the field's response): 27 s on 16 vCPUs (AMD EPYC).", "pydefect, finite-size charge corrections, 15 runs: 2 to 4 s each on 4 vCPUs, summing to 47 s.", "Its runs, timed or not, include those on the perfect crystal, and any on an element, but not those behind its hull of competing phases."]}}